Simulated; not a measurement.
{"film": "amorphous In–Ta oxide (In:Ta = 5:1)", "defect": "one added H", "series": "Added H atoms in amorphous In–Ta oxide (In:Ta = 5:1), from site to site", "method": "Plane-wave PAW DFT in our DFT code, at the one k-point (¼, ¼, ¼) and at the film's own fixed lattice. r²SCAN found the structures, with the middle of a smooth cutoff at 330 eV in the searches and then at 540 eV. HSE06, DD-PBE0 and HISS are single points at those structures, at 510 eV. DD-PBE0 has 1/ε∞ = 0.243 of exact exchange, by the film's calculated ε∞, and HISS is a double range-separated hybrid. An even number of electrons was relaxed without spin, and then tested for a lower magnetic state in r²SCAN, but in the hybrids' single points only at saddles with a narrow gap, and where Ta has about a fifth or more of r²SCAN's highest filled level. \"HSE06, relaxed\" is no single point, but has each structure converged again in HSE06. At each charge DFT relaxed starting structures about the site, and for a full shell that stayed there a learned potential proposed more. The lowest form at the site was taken, which needn't be the lowest in the cell. Where hops were searched, it then settled, step by step, into any lower minimum that it reaches with its electrons kept, either over less than 0.2 eV or, if that minimum is no hop away, by a way no higher than its lowest hop. Values are for the settled form unless they say otherwise. No search was made for single electrons on one or two Ta ions, which r²SCAN may not hold. H was searched throughout one sphere, of radius 3.5 Å about an O, so its forms lie at different places. At +1 it's a hydroxyl. At −1 it was searched as H⁻ on metal, and separately as a hydroxyl beside two electrons that metals trap within 4.2 Å of the H, and a level takes the lower of those in each method unless it says otherwise. That second search mostly began by drawing two metals together as the O between them made way, or by making room for a lone pair on any Sn, Sb or Ge. It had no learned potential, hops or settling, so how fast its form arises is unknown, and charge 0 wasn't started from it. A hop moves an O or H by over 1.5 Å to another site, or changes what an H is bonded to. It keeps any trapped electrons at every minimum and saddle on its way, and in r²SCAN has a barrier back of at least 0.15 eV. Its barrier is r²SCAN's highest saddle over the start, with no zero-point energy or correction for images. Where it has several, those within 0.1 eV of that one were tested too, and some lower ones, as where its prefactor is large. Its rate adds the waiting time over any of them that lengthens the wait by a quarter or more in some method. An untested one may still be the slowest. A rate is along that one way, and counts no time in any minimum but the start. A hop's end may fall further. A single hop may be undone, so these aren't the activation energies of diffusion. Climbing-image nudged elastic bands (NEBs) ran towards the likeliest neighbouring minima. A saddle was sought at each hump, and any that converged was relaxed down both sides, until saddles, or NEBs with no hump, joined the two ends, or a few rounds had run. The lowest hops found are given, with each sort of end in turn. Rates are from harmonic transition-state theory with quantum modes and no thermal expansion, times Skodje and Truhlar's tunnelling factor for a parabolic barrier. A prefactor is one saddle's rate divided by exp(−barrier/kT), so it includes the zero-point energy, which the barrier leaves out. Every method's rate has r²SCAN's prefactor, in which any other mode within 15 cm⁻¹ of zero counts as 15. The modes are the whole cell's, at the lower cutoff. Structures and charges are r²SCAN's. A metal counts as bonded to O and to H within 2.65 and 2.45 Å for In and 2.6 and 2.3 Å for Ta. A bond to O is broken or made if it passes that by 0.15 Å on both sides. Coordinates are in Å from the O, the vacant site, the H or the middle of two H.", "film's_making": "The film is modelled by 6 cubic and periodic cells of 160 atoms, with no surface and no hydrogen of their own. They're fully oxidised (In at +3, Ta at +5), so no cation dopes them, and they have no carriers. A learned potential cooled each from a melt, at 30 K/ps from 1,900 to 700 K, at no pressure. Its cations began mixed at random, and cells so small can't show whether they would separate. r²SCAN relaxed the cells to zero pressure, though a cube keeps a shear stress, mostly of 1 to 2 GPa, and aged them: it put a vacancy (neutral, and +2) or a proton at each O, or a hydride beside each metal atom, relaxed, undid that and relaxed again, and kept forms that were over 0.04 eV lower with no O–O or metal–metal bond. A wider search can still find lower ones. A sputtered or ALD film isn't made so, and its structure may differ.", "known_errors": "A random sample of defects was repeated, across some tens of amorphous oxides of In or Sn with various other cations. At the same structures, 55 r²SCAN barriers differed in VASP by 0.04 eV (root mean square; 5% of their mean). Against the RPA at the same structures, 227 barriers differed by 14% of their mean in r²SCAN, 8% in HSE06, 7% in DD-PBE0 and 18% in HISS (root mean squares). On average r²SCAN's were 7% lower, and HISS's 7% higher. The following tests are of the same methods in amorphous In–Ga–Zn oxides, and not in this film. At 34 sites r²SCAN's search was repeated with twice the effort and another seed. Of their 50 lowest barriers, 37 stayed within 0.05 eV. The rest moved by a median of 24%, and three several-fold, mostly as the defect began in another form. At the full cutoff and with opposite finite differences, 12 hops' r²SCAN prefactors moved by 0.08 of a decade (root mean square; 20%), but the harmonic approximation itself wasn't tested. Converged again in cells eight times as large, in r²SCAN at the lower cutoff, 61 barriers moved by 0.10 eV (root mean square; 12% of their mean), and most where the defect rearranges the film widely. Nine more had saddles whose filled level lay over r²SCAN's conduction edge or within 0.3 eV of it, and at least four of those ionised. Even with their electrons kept at the defect, the nine fell by 25% on average (17% in HSE06 at those structures), and two by over 75%. ", "lab_check": "Nothing that this method gives for defects in this film has been checked against measurements. Against six measured amorphous oxides with Sn or Mg, HSE06's gaps were on average 31% too narrow, and HISS's and DD-PBE0's 12 and 15% off (root mean squares). What follows is of the same method in oxides of In, Ga and Zn alone. We found no measurement of single hops in a film, or of H⁻'s, so only H⁺'s long-range diffusion was tested. For H⁺ in crystalline In₂O₃, HSE06's diffusivity at 450 °C was 6 times the measured one, within our bar of 30 times, but its activation energy was 44% (0.21 eV) too high, which misses our bar of 25%. In amorphous InGaZnO₄, HSE06's diffusivity (a geometric mean of eight cells) was off from four measured ones by a factor of 12 (from the logarithms' root mean square), within the bar of 30, being about 12 times too low at 100 °C and 19 times too high at 400. Its activation energy was 54% (0.44 eV) over the slope through those four, which misses the bar of 25%, and the other methods' were 46 to 68% over. The search was widened after the first comparison, in which HSE06 had a factor of 14 and 61%. The four are from one study, by way of a later paper's figure, of films rich in H whose ratio we took to be 1:1:1, and don't lie on one line: deuterium's slope up to 200 °C is 0.89 eV, and H's from 300 °C is 1.29. In crystalline ZnO, where we set no bar as measured slopes disagree, HSE06's diffusivity at 300 °C was about 85 times two measured ones, which traps may lower. Models of films' anneals and transistors' drift that were built on like calculations have missed their tests against measurements.", "cell": {"atoms": "In50 Ta10 O100", "side_Å": 12.8, "film's_density_g/cm³": 7.25}, "site": "cell 2, site 88, an O that was chosen at random, apart from its cell's others", "charges": [{"charge": "+1", "start": {"hydrogen_is": "a hydroxyl", "hydrogen": [{"nearest_O_Å": 0.985, "next_O_Å": 1.83, "between_those_O_Å": 2.79, "nearest_O's_metals": "In at 2.08 Å (5 O), In at 2.31 Å (6 O)", "Bader_charge_e": 0.6}]}, "search": "17 relaxations at neighbouring places, 22 NEBs and 20 saddles", "hops": [{"hop": "the proton moves to another O", "saddles_on_the_way": 2, "at_the_highest": "a rearrangement on the way", "H_moves_Å": [2.06], "film's_change": {"furthest_move": "In by 0.75 Å", "move_over_0.5_Å": "1 In and 3 O", "bonds_broken": "2 In–O", "bonds_made": "3 In–O"}, "saddle": {"its_unstable_mode_moves_most": "O", "hydrogen": [{"nearest_O_Å": 0.995, "next_O_Å": 1.6, "between_those_O_Å": 2.56, "nearest_O's_metals": "Ta at 1.90 Å (6 O)", "Bader_charge_e": 0.64}], "moving_O's_metals": "Ta at 1.90 Å (6 O)", "atoms_within_3.5_Å_of_the_moving_O_xyz": "O 0.00 0.00 0.00; H 0.06 -0.69 -0.71; Ta -0.28 1.29 1.36; O 0.55 -1.97 -1.54; O -1.60 -1.93 0.89; O -0.74 2.57 0.16; In 2.23 -1.56 -0.40; O 1.62 1.57 1.64; O 0.04 -0.27 2.93; O -2.16 0.78 2.04; In -2.15 -0.31 -2.22; O 0.45 1.62 -2.63; O 1.89 -1.91 1.60; O 3.11 0.22 -0.88; O -3.31 -0.05 -0.40; In -0.12 -2.66 2.23", "imaginary_wavenumber_cm⁻¹": 83}, "end": {"hydrogen_is": "a hydroxyl", "hydrogen": [{"nearest_O_Å": 0.972, "next_O_Å": 1.95, "between_those_O_Å": 2.83, "nearest_O's_metals": "Ta at 2.05 Å (6 O), In at 2.31 Å (6 O)", "Bader_charge_e": 0.59}]}, "end_over_the_start_eV": {"r²SCAN": 0.67, "HSE06": 0.79, "DD-PBE0": 0.78, "HISS": 0.96}, "barrier_eV": {"HSE06": 0.91, "DD-PBE0": 0.91, "HISS": 0.97, "HSE06, relaxed": 0.9}, "barrier's_range_across_methods": {"eV": 0.07, "percent_of_their_mean": 8}, "zero-point_change_eV": -0.04, "rates": {"100 °C": {"prefactor_THz": 25.0, "log10_of_the_rate_per_second": {"r²SCAN": 1.3, "HSE06": 1.1, "DD-PBE0": 1.1, "HISS": 0.3, "HSE06, relaxed": 1.3}, "range_in_decades": 1.0, "H's_rate_over_D's": 1.3}, "250 °C": {"prefactor_THz": 19.0, "log10_of_the_rate_per_second": {"r²SCAN": 4.6, "HSE06": 4.5, "DD-PBE0": 4.5, "HISS": 3.9, "HSE06, relaxed": 4.7}, "range_in_decades": 0.7}, "400 °C": {"prefactor_THz": 17.0, "log10_of_the_rate_per_second": {"r²SCAN": 6.5, "HSE06": 6.4, "DD-PBE0": 6.4, "HISS": 6.0, "HSE06, relaxed": 6.5}, "range_in_decades": 0.6, "H's_rate_over_D's": 1.1}}, "notes": ["At the end, relaxing in HSE06 led to another structure, with a move of 0.9 Å, so that has no value.", "In HISS there is little or no barrier back, so the end wouldn't last."]}, {"hop": "the proton moves to another O", "saddles_on_the_way": 2, "H_moves_Å": [4.51], "film's_change": {"furthest_move": "O by 0.78 Å", "move_over_0.5_Å": "5 O", "bonds_broken": "2 In–O", "bonds_made": "2 In–O"}, "saddle": {"its_unstable_mode_moves_most": "H", "hydrogen": [{"nearest_O_Å": 1.198, "between_those_O_Å": 2.42, "nearest_O's_metals": "In at 2.12 Å (5 O), In at 2.17 Å (5 O), In at 2.32 Å (6 O)", "Bader_charge_e": 0.61}], "imaginary_wavenumber_cm⁻¹": 949}, "end": {"hydrogen_is": "a hydroxyl", "hydrogen": [{"nearest_O_Å": 0.991, "next_O_Å": 1.71, "between_those_O_Å": 2.7, "nearest_O's_metals": "In at 2.16 Å (6 O), In at 2.21 Å (6 O), In at 2.22 Å (5 O)", "Bader_charge_e": 0.62}]}, "end_over_the_start_eV": {"r²SCAN": 0.48, "HSE06": 0.6, "DD-PBE0": 0.59, "HISS": 0.76, "HSE06, relaxed": 0.55}, "barrier_eV": {"HSE06": 1.36, "DD-PBE0": 1.36, "HISS": 1.68, "HSE06, relaxed": 1.32}, "barrier's_range_across_methods": {"eV": 0.49, "percent_of_their_mean": 35}, "zero-point_change_eV": -0.18, "rates": {"100 °C": {"prefactor_THz": 23000.0, "log10_of_the_rate_per_second": {"r²SCAN": 0.3, "HSE06": -2.1, "DD-PBE0": -2.0, "HISS": -6.3, "HSE06, relaxed": -1.4}, "range_in_decades": 6.6, "H's_rate_over_D's": 3.6}, "250 °C": {"prefactor_THz": 6200.0, "log10_of_the_rate_per_second": {"r²SCAN": 4.3, "HSE06": 2.7, "DD-PBE0": 2.7, "HISS": -0.4, "HSE06, relaxed": 3.1}, "range_in_decades": 4.7, "H's_rate_over_D's": 2.6}, "400 °C": {"prefactor_THz": 3200.0, "log10_of_the_rate_per_second": {"r²SCAN": 6.6, "HSE06": 5.3, "DD-PBE0": 5.3, "HISS": 3.0, "HSE06, relaxed": 5.6}, "range_in_decades": 3.7, "H's_rate_over_D's": 2.2}}, "notes": ["Its prefactor is unusually large, as the modes are much softer at the saddle. The harmonic rate may be too high, or another of its saddles may limit it."]}, {"hop": "the proton moves to another O", "saddles_on_the_way": 2, "H_moves_Å": [1.42], "film's_change": {"furthest_move": "O by 0.52 Å", "move_over_0.5_Å": "1 O", "bonds_made": "1 In–O"}, "saddle": {"its_unstable_mode_moves_most": "H", "hydrogen": [{"nearest_O_Å": 1.224, "between_those_O_Å": 2.29, "nearest_O's_metals": "Ta at 1.96 Å (6 O), In at 2.07 Å (6 O)", "Bader_charge_e": 0.6}], "atoms_within_3.5_Å_of_the_moving_H_xyz": "H 0.00 0.00 0.00; O -0.37 1.10 0.40; O 0.26 -1.10 0.49; Ta -0.13 0.06 2.05; O 0.56 0.48 -2.22; In -0.78 2.13 -1.35; In 2.38 0.98 -1.50; O 1.78 0.20 2.46; In -2.05 -1.46 -1.76; O -2.04 0.64 -2.27; In 1.89 -2.51 0.09; O -2.06 -0.30 2.52; O 3.15 -0.93 -0.40; O -3.21 -1.15 0.06", "imaginary_wavenumber_cm⁻¹": 1381}, "end": {"hydrogen_is": "a hydroxyl", "hydrogen": [{"nearest_O_Å": 0.985, "next_O_Å": 1.92, "between_those_O_Å": 2.71, "nearest_O's_metals": "Ta at 2.05 Å (6 O), In at 2.12 Å (6 O)", "Bader_charge_e": 0.6}]}, "end_over_the_start_eV": {"r²SCAN": 0.7, "HSE06": 0.68, "DD-PBE0": 0.68, "HISS": 0.67, "HSE06, relaxed": 0.66}, "barrier's_range_across_methods": {"eV": 0.05, "percent_of_their_mean": 4}, "zero-point_change_eV": -0.12, "rates": {"100 °C": {"prefactor_THz": 860.0, "log10_of_the_rate_per_second": {"r²SCAN": -1.3, "HSE06": -1.3, "DD-PBE0": -1.4, "HISS": -1.9}, "range_in_decades": 0.7, "H's_rate_over_D's": 8.4}, "250 °C": {"prefactor_THz": 140.0, "log10_of_the_rate_per_second": {"r²SCAN": 2.6, "HSE06": 2.6, "DD-PBE0": 2.5, "HISS": 2.1, "HSE06, relaxed": 2.7}, "range_in_decades": 0.5, "H's_rate_over_D's": 3.6}, "400 °C": {"prefactor_THz": 62.0, "log10_of_the_rate_per_second": {"r²SCAN": 4.8, "HSE06": 4.8, "DD-PBE0": 4.8, "HISS": 4.5, "HSE06, relaxed": 4.9}, "range_in_decades": 0.4, "H's_rate_over_D's": 2.6}}}]}, {"charge": "−1", "start": {"hydrogen_is": "H on metal", "hydrogen": [{"nearest_O_Å": 2.499, "its_metals": "In at 1.70 Å (4 O), In at 2.26 Å (5 O)", "Bader_charge_e": -0.35}]}, "search": "22 relaxations at neighbouring places, 11 NEBs and 17 saddles", "ionising": "It can give electrons to the conduction band, as it becomes a hydroxyl. In r²SCAN the lowest such way found has its top 0.40 eV over the start. That is only an upper bound, and has no rate, since the band lies well over its true edge at this k-point.", "hops": [{"hop": "H moves among the metals", "saddles_on_the_way": 2, "H_moves_Å": [3.6], "film's_change": {"furthest_move": "O by 1.33 Å", "move_over_0.5_Å": "4 O", "bonds_broken": "1 Ta–O", "bonds_made": "2 In–O and 1 Ta–O"}, "saddle": {"its_unstable_mode_moves_most": "H", "hydrogen": [{"nearest_O_Å": 2.372, "its_metals": "In at 1.94 Å (6 O), In at 2.01 Å (5 O)", "Bader_charge_e": -0.38}], "imaginary_wavenumber_cm⁻¹": 94}, "end": {"hydrogen_is": "H on metal", "hydrogen": [{"nearest_O_Å": 2.398, "its_metals": "In at 1.76 Å (5 O), In at 2.23 Å (5 O)", "Bader_charge_e": -0.37}]}, "end_over_the_start_eV": {"r²SCAN": 0.04, "HSE06": 0.09, "DD-PBE0": 0.09, "HISS": 0.17, "HSE06, relaxed": 0.09}, "barrier_eV": {"HSE06": 0.42, "DD-PBE0": 0.41, "HISS": 0.58, "HSE06, relaxed": 0.43}, "barrier's_range_across_methods": {"eV": 0.25, "percent_of_their_mean": 58}, "zero-point_change_eV": -0.06, "other_saddles_that_slow_it": [{"over_r²SCAN's_highest_eV": {"r²SCAN": -0.05, "HSE06": -0.17, "DD-PBE0": -0.17, "HISS": -0.32}, "imaginary_wavenumber_cm⁻¹": 93, "zero-point_change_eV": 0.0, "prefactor_THz": {"100 °C": 4.1, "250 °C": 4.5, "400 °C": 4.7}}], "rates": {"100 °C": {"prefactor_THz": 70.0, "log10_of_the_rate_per_second": {"r²SCAN": 8.8, "HSE06": 8.2, "DD-PBE0": 8.2, "HISS": 6.1, "HSE06, relaxed": 8.0}, "range_in_decades": 2.8, "H's_rate_over_D's": 1.1}, "250 °C": {"prefactor_THz": 49.0, "log10_of_the_rate_per_second": {"r²SCAN": 9.9, "HSE06": 9.6, "DD-PBE0": 9.6, "HISS": 8.1, "HSE06, relaxed": 9.4}, "range_in_decades": 1.8, "H's_rate_over_D's": 1.0}, "400 °C": {"prefactor_THz": 42.0, "log10_of_the_rate_per_second": {"r²SCAN": 10.5, "HSE06": 10.3, "DD-PBE0": 10.4, "HISS": 9.3, "HSE06, relaxed": 10.2}, "H's_rate_over_D's": 1.0}}, "notes": ["Its rates, and H's over D's (in r²SCAN), count the other saddle given too, while the barrier and the prefactor beside them are those of r²SCAN's highest alone. A height over it is from single points at both saddles, as the search left them, with spin tested only at a narrow gap. Relaxed HSE06 takes HSE06's."]}]}], "note_on_the_runs": "A run of rough relaxations has up to four, with the time of all and the steps of the longest.", "run_times": ["rough r²SCAN relaxations of a search, in our DFT code, 11 runs (161 atoms): 121 to 1,465 s each on 4 vCPUs (AMD EPYC, Intel Xeon).", "rough r²SCAN bands, with their saddles and descents, in our DFT code, 33 runs (161 atoms): 383 to 5,447 s each on 4 vCPUs (AMD EPYC, Intel Xeon).", "r²SCAN saddle search and single point, in our DFT code, 5 runs (161 atoms): 288 to 424 s each on 8 vCPUs (AMD EPYC).", "single points in HSE06, DD-PBE0, HISS, with the search for lower states, in our DFT code, 8 runs (161 atoms): 1,060 to 1,595 s each on 16 vCPUs (AMD EPYC, Intel Xeon).", "HSE06 saddle search and single point, in our DFT code, 4 runs (161 atoms): 1,199 to 3,885 s each on 16 vCPUs (Intel Xeon).", "r²SCAN relaxation and single point, in our DFT code, 4 runs (161 atoms): 283 to 353 s each on 8 vCPUs (AMD EPYC).", "HSE06 relaxation and single point, in our DFT code, 4 runs (161 atoms): 805 to 1,165 s each on 16 vCPUs (Intel Xeon).", "the whole cell's rough r²SCAN force constants, by finite differences, in our DFT code, 7 runs (161 atoms): 177 to 217 s each on one H100.", "single points in r²SCAN, HSE06, DD-PBE0, HISS, with the search for lower states, in our DFT code, 2 runs (161 atoms): 50 to 60 s each on one H100."]}